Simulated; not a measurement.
{"formula": "MoBr2Cl2", "space_group": "C2/m", "property": "magnetic ground state among collinear orders", "method": {"name": "r²SCAN+U+rVV10 (U = 2.7 eV on Mo)", "program": "dft", "known_error": "On oxides and halides with a U in our tests, it told rightly whether a magnet has a net moment or is an antiferromagnet in 158 of 184, missed measured ordered moments by 0.3 μB on average, and gave an order to 10 of 11 that really have none. Its competing phases and elements may have used any of our builds. Put on one zero, their energies agreed within 0.13 meV per atom in nine of ten, but about one magnetic run in fifty ended in another state."}, "notes": ["The moments are spins alone, and a site's is that within a sphere whose radius is about 0.4 of its atom's shortest bond. That holds only a third to three quarters of a 4d or 5d ion's spin.", "With a U, an order of the d orbitals can distort a crystal far more than it really does."], "caution": "Some of these results are doubtful; see the notes after them.", "structure": {"cell": {"a": 11.422, "b": 8.09, "c": 7.485, "beta": 129.23}, "sites": [["Mo", "4i", -0.0003, 0, -0.247], ["Br", "4i", 0.208, 0, 0.2043], ["Br", "4i", 0.2022, 0, 0.6988], ["Cl", "8j", -0.0001, 0.2862, 0.2466]], "relaxed_in": "r²SCAN+U+rVV10 (U = 2.7 eV on Mo)", "starting_structure": "a calculated one from the Open Quantum Materials Database"}, "values": {"magnetic_order": "antiferromagnetic", "kind_of_order_is_decided_in_this_method": true, "net_moment_μB_per_formula_unit": 0.0, "site_moments_μB": {"Mo": [1.44, -1.44]}, "list_of_orders": [{"order": "parallel spins", "energy_meV_per_magnetic_atom": 0}, {"order": "spins opposed in none of the Mo–Mo pairs at 3.78 Å and half at 5.98 Å", "energy_meV_per_magnetic_atom": 1.8}, {"order": "spins opposed in none of the Mo–Mo pairs at 3.78 Å and 3/4 at 5.98 Å", "energy_meV_per_magnetic_atom": 2.9}, {"order": "spins opposed in none of the Mo–Mo pairs at 3.78 Å and all at 5.98 Å", "energy_meV_per_magnetic_atom": 4.0}, {"order": "the ground state's order (spins opposed in half of the Mo–Mo pairs at 3.78 Å and half at 5.98 Å)", "energy_meV_per_magnetic_atom": 4.9}, {"order": "spins opposed in all of the Mo–Mo pairs at 3.78 Å and all at 5.98 Å", "energy_meV_per_magnetic_atom": 11.5}]}, "ground_state": {"method": "r²SCAN+U+rVV10", "program": "dft", "energy_above_hull_meV_per_atom": 116}, "notes_on_the_results": {"notes": ["By their coarse meshes of k-points, the list's energies can be several meV off.", "Spins are opposed in all of the Mo–Mo pairs at 3.69 Å and in none at 3.79 Å. The spins form (−1 1 1) layers 2.8 Å apart, two up and two down.", "This is the lowest state found from 14 collinear starts. The list's distances and energies, per Mo, are from rougher runs with fewer k-points, on the structure to which parallel spins first relaxed. With the two compared states relaxed and with the full k-points, this state lies 2.5 meV per Mo below parallel spins. The list leaves out further states, from +14.1 up.", "Parallel spins gain 19.4 meV per Mo by a distortion that changes the crystal's symmetry, to which an opposed order led, and the comparison allows for that.", "The electrons with a U may settle in several states, and this is the lowest that a search found in this cell. The orbitals with a U have less symmetry than the starting structure, and the atoms were free to follow.", "A U works against bonds between atoms of Mo or W, and favours moments in their place. In our tests the U stretched the Mo–Mo pairs of four halides 0.6 to 0.7 Å beyond their measured lengths, which r²SCAN alone missed by 0.2 to 0.3. It stretched two other crystals' by 0.2, and left several as they were. In this crystal, atoms of Mo or W have moments, and their polyhedra share edges or faces. Not all such neighbours really bond. But if these do, their moments, their couplings and the gap may be false, and a form with shorter bonds may be more stable.", "The gap in r²SCAN+U+rVV10 may be too narrow, but a U on Mo or W can also open a gap in a crystal that is really a metal."]}}